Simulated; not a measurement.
{"material": "amorphous SiO₂/largely crystalline HfO₂ with an oxide layer of 75% Al and 25% Nb", "family": "dipole layers between amorphous silica and largely crystalline hafnia", "design": {"dopant": "Nb", "codopant": "Al", "share": 75}, "added_cations_1e14_per_cm2": {"Al": 5.44, "Nb": 1.81}, "method": "Learned potentials made this structure. NEP89 quenched the two films, and PET-MAD relaxed them, and then, with every mass set to 25 u, melted the middle of the stack at 5000 K, held it at 3200 K for 4.5 ps, cooled it to 1400 K in 9 ps and then to 100 K, and relaxed it. r²SCAN at 500 eV (PAW, Γ point, dipole correction) then relaxed it for up to 12 steps, towards 0.12 eV/Å. Atoms tagged 0 stayed where the potentials put them, and those tagged 2 moved as one body. The undoped stacks' and crystalline oxides' values were calculated beforehand in the DFT code, with the same PAW files. A threshold shift is the vacuum step of a blank, which is the same stack with a layer of HfO₂, less this stack's.", "check_against_measurements": "This method missed its check: for six elements, differences between mean shifts were 0.32 V off, where 0.25 was allowed and predicting no change gives 0.44. That supports a large change's direction, and not its size. The other quantities are unchecked. Measured with Al alone, in other stacks: +40 mV for each 10¹⁴/cm² (Suarez-Segovia et al., IEEE Electron Device Letters), and +0.12 V for 0.56 nm of its oxide (Zheng et al., IEEE Transactions on Electron Devices, 2022). No measured shift was compared for Nb.", "limits": "There is no silicon channel, gate metal or fixed charge, and the layer was put at the interface by hand. The potentials have no explicit long-range electrostatics. PET-MAD's energies favour large dipoles more than r²SCAN's do, so it probably exaggerates differences between layers. The slab's free faces can set its gap. The melt's height is fixed by an assumed volume for each oxide, which the added thickness mostly repeats.", "note": "This is one small glass. Its step scatters from glass to glass by 0.6 to 1.2 V, depending on the layer, so only the mean of many is a prediction. A state's shares are as the DFT code divides it among the atoms, and another division would give other shares.", "zero_of_the_shifts": "The blank only adds HfO₂ to HfO₂, which should shift nothing, yet its vacuum step lies 0.26 ± 0.05 V from that of the stack with no layer, for an unknown cause. So the zero of these shifts is unsure by about that much, and those from the blank were mostly more negative than the measured ones.", "threshold_shift_of_all_cells_V": {"mean": 0.291, "standard_error": 0.074, "cells": 128, "mean_from_the_stack_with_no_layer": 0.556}, "r2SCAN": {"vacuum_step_hafnia_less_silica_eV": -1.865, "slab_gap_eV": 3.65, "highest_filled_state_shares": {"O": 0.95, "Si": 0.01, "Hf": 0.03, "Al": 0.01, "Nb": 0.0}, "lowest_empty_state_shares": {"O": 0.33, "Si": 0.02, "Hf": 0.01, "Al": 0.01, "Nb": 0.63}, "threshold_shift_V": 0.896, "largest_force_left_eV_per_angstrom": 0.072, "dopants": {"Al": {"effective_coordination_number": 4.12, "oxygen_bond_angstrom": 1.776, "share_of_its_oxygens_on_Si": 0.36, "share_of_its_oxygens_on_Hf": 0.5}, "Nb": {"effective_coordination_number": 4.03, "oxygen_bond_angstrom": 1.875, "share_of_its_oxygens_on_Si": 0.44, "share_of_its_oxygens_on_Hf": 0.22}}, "Si_O_Si_bridges": 42, "oxygens_on_one_Si": 12, "O_O_bonds": 0}, "structure_from_the_learned_potentials": {"cell_angstrom": [10.5, 10.5, 29.0], "elements": "O O O Si O O Si O O Si Si Si O O Si Si O Si O Si O Si Si Si O O Si O Si O O O Si Si O O Si O O Si O O Si O O O O O O O O O O Si O Si Si O O Si O O O O O O O O Si O O O O Hf Hf O O O O O O O O Hf Hf O O Hf O O O Hf O O O O Hf Hf O O O O Hf O Hf O O O Hf O Hf Hf O O O O O Hf Hf Hf O O O Hf Hf O O Hf O Hf O O O Hf O Hf O O O O Hf O Hf O O Al Nb O Al O O O Al O O Nb O O O O O O O Al Al Al", "tags": "0110111100111100010000100000110111010111101111010000110011100111100010102121122122212112121111111122221112222122121112211221221112222211211222111111111111111111111111", "positions_angstrom": [[9.99, 1.163, 5.479], [6.24, 1.729, 10.408], [6.025, 9.141, 13.573], [6.334, 0.602, 7.269], [10.423, 8.534, 9.441], [7.528, 5.17, 12.47], [8.139, 6.297, 11.375], [2.567, 8.89, 9.756], [8.33, 4.993, 7.971], [7.31, 4.896, 9.236], [10.34, 1.705, 9.422], [4.186, 9.007, 9.732], [0.849, 0.476, 9.867], [0.001, 3.054, 10.295], [10.016, 8.405, 7.86], [2.273, 7.023, 7.089], [2.165, 5.665, 6.191], [1.518, 8.235, 13.228], [5.89, 4.426, 8.555], [10.462, 2.546, 6.268], [2.137, 4.033, 8.26], [7.879, 7.685, 6.046], [3.93, 3.86, 11.502], [8.198, 4.75, 6.355], [9.816, 9.944, 7.359], [5.176, 10.099, 6.717], [4.969, 8.501, 6.939], [7.59, 0.715, 6.25], [7.019, 3.713, 11.907], [7.159, 6.302, 10.058], [8.616, 7.689, 7.483], [5.438, 3.802, 12.046], [0.048, 4.475, 11.063], [1.083, 9.381, 10.26], [2.608, 6.528, 8.614], [7.637, 3.778, 10.391], [9.007, 10.452, 6.034], [0.111, 4.268, 12.653], [3.85, 4.896, 10.257], [7.393, 0.614, 10.074], [1.522, 6.647, 13.11], [3.49, 7.952, 6.494], [5.815, 9.591, 12.021], [1.047, 9.032, 11.852], [8.872, 1.167, 9.886], [3.158, 8.628, 13.5], [8.546, 9.016, 5.282], [9.472, 5.65, 10.732], [6.987, 0.029, 8.634], [0.841, 7.789, 7.138], [8.214, 6.169, 5.512], [1.482, 3.083, 5.907], [4.953, 8.548, 11.108], [2.769, 0.512, 16.516], [6.249, 7.796, 6.201], [5.566, 3.624, 7.156], [2.505, 5.141, 9.404], [8.176, 7.446, 12.464], [3.64, 2.388, 10.83], [2.477, 4.132, 6.675], [10.492, 2.224, 7.851], [7.568, 2.587, 12.931], [7.205, 9.991, 11.25], [4.367, 0.13, 9.586], [8.091, 0.182, 14.567], [5.664, 2.043, 7.469], [4.088, 3.887, 6.528], [4.992, 8.235, 8.528], [4.716, 1.221, 10.73], [6.736, 4.058, 6.108], [1.375, 5.205, 10.519], [9.41, 3.754, 5.925], [3.592, 0.534, 21.704], [9.088, 0.559, 19.664], [2.18, 5.791, 22.189], [3.734, 6.906, 15.59], [2.492, 9.362, 20.109], [8.8, 2.292, 23.669], [8.802, 9.288, 23.67], [2.077, 1.478, 15.451], [1.065, 0.542, 21.904], [6.316, 4.043, 21.904], [0.743, 9.292, 23.716], [6.443, 5.507, 18.546], [10.096, 0.541, 23.296], [6.636, 2.194, 16.118], [2.273, 5.717, 20.015], [2.181, 9.291, 22.19], [4.879, 0.428, 12.146], [8.801, 5.793, 23.671], [7.888, 0.476, 18.008], [9.968, 4.431, 15.724], [3.653, 1.633, 17.365], [7.807, 3.949, 18.106], [8.394, 5.166, 14.932], [7.682, 2.248, 20.035], [3.446, 7.544, 19.614], [6.634, 2.179, 18.18], [8.844, 7.536, 21.712], [3.551, 9.289, 23.662], [8.844, 0.536, 21.713], [0.742, 2.292, 23.717], [8.882, 7.603, 19.605], [4.353, 4.03, 15.162], [1.092, 5.77, 18.033], [6.317, 0.544, 21.904], [3.591, 4.038, 21.706], [1.063, 4.041, 21.901], [4.844, 7.541, 23.291], [1.942, 7.628, 18.227], [7.432, 9.292, 22.197], [2.179, 2.292, 22.189], [7.634, 9.314, 20.061], [5.99, 2.291, 23.717], [10.148, 5.983, 19.396], [8.446, 7.849, 15.018], [10.401, 4.11, 17.684], [4.844, 0.54, 23.29], [10.096, 4.04, 23.295], [2.858, 3.271, 16.029], [7.372, 7.482, 18.28], [1.066, 7.54, 21.903], [6.317, 7.543, 21.906], [3.588, 4.139, 19.577], [4.844, 4.041, 23.29], [5.991, 5.791, 23.718], [4.682, 8.772, 18.73], [6.49, 9.352, 18.177], [7.781, 5.767, 20.139], [7.431, 2.292, 22.196], [3.549, 2.289, 23.66], [3.551, 5.792, 23.661], [0.744, 5.79, 23.716], [10.096, 7.54, 23.295], [2.655, 4.414, 17.751], [9.234, 3.918, 19.506], [3.593, 7.537, 21.704], [2.76, 2.292, 20.0], [10.242, 9.32, 19.682], [8.841, 4.04, 21.713], [7.431, 5.792, 22.198], [5.99, 9.293, 23.717], [3.499, 0.534, 19.384], [10.065, 8.698, 17.279], [10.204, 2.171, 19.576], [7.683, 6.484, 13.98], [4.42, 8.408, 14.848], [5.878, 5.663, 16.787], [5.011, 5.621, 15.338], [5.904, 6.723, 14.296], [1.41, 4.302, 15.019], [2.974, 4.168, 12.71], [7.325, 9.162, 14.849], [5.464, 0.659, 18.974], [1.951, 10.454, 17.85], [7.849, 1.971, 14.734], [9.448, 2.496, 15.387], [5.332, 3.596, 18.831], [3.584, 9.765, 15.903], [6.149, 9.123, 16.164], [4.762, 5.97, 19.576], [0.18, 6.329, 16.294], [0.673, 8.673, 14.524], [1.582, 4.946, 13.324], [10.108, 7.946, 15.701], [0.905, 9.088, 18.329]]}, "structure_after_r2SCAN": {"cell_angstrom": [10.5, 10.5, 29.0], "elements": "O O O Si O O Si O O Si Si Si O O Si Si O Si O Si O Si Si Si O O Si O Si O O O Si Si O O Si O O Si O O Si O O O O O O O O O O Si O Si Si O O Si O O O O O O O O Si O O O O Hf Hf O O O O O O O O Hf Hf O O Hf O O O Hf O O O O Hf Hf O O O O Hf O Hf O O O Hf O Hf Hf O O O O O Hf Hf Hf O O O Hf Hf O O Hf O Hf O O O Hf O Hf O O O O Hf O Hf O O Al Nb O Al O O O Al O O Nb O O O O O O O Al Al Al", "tags": "0110111100111100010000100000110111010111101111010000110011100111100010102121122122212112121111111122221112222122121112211221221112222211211222111111111111111111111111", "positions_angstrom": [[9.99, 1.163, 5.479], [6.232, 1.771, 10.342], [6.106, 9.278, 13.516], [6.334, 0.602, 7.269], [10.432, 8.544, 9.445], [7.533, 5.246, 12.436], [8.181, 6.338, 11.324], [2.574, 8.894, 9.754], [8.33, 4.993, 7.971], [7.31, 4.896, 9.236], [10.357, 1.72, 9.412], [4.19, 9.032, 9.716], [0.86, 0.491, 9.853], [0.03, 3.06, 10.292], [10.016, 8.405, 7.86], [2.273, 7.023, 7.089], [2.165, 5.665, 6.191], [1.566, 8.332, 13.227], [5.89, 4.426, 8.555], [10.462, 2.546, 6.268], [2.137, 4.033, 8.26], [7.879, 7.685, 6.046], [3.964, 3.896, 11.48], [8.198, 4.75, 6.355], [9.816, 9.944, 7.359], [5.176, 10.099, 6.717], [4.969, 8.501, 6.939], [7.59, 0.715, 6.25], [7.05, 3.779, 11.89], [7.175, 6.321, 10.032], [8.616, 7.689, 7.483], [5.469, 3.81, 12.037], [0.069, 4.486, 11.036], [1.095, 9.401, 10.248], [2.608, 6.528, 8.614], [7.662, 3.794, 10.38], [9.007, 10.452, 6.034], [0.142, 4.311, 12.626], [3.885, 4.93, 10.235], [7.403, 0.668, 10.041], [1.507, 6.745, 13.11], [3.49, 7.952, 6.494], [5.836, 9.675, 11.966], [1.081, 9.111, 11.856], [8.88, 1.211, 9.859], [3.22, 8.662, 13.475], [8.546, 9.016, 5.282], [9.496, 5.655, 10.684], [6.987, 0.029, 8.634], [0.841, 7.789, 7.138], [8.214, 6.169, 5.512], [1.482, 3.083, 5.907], [4.98, 8.603, 11.091], [2.886, 0.689, 16.304], [6.249, 7.796, 6.201], [5.566, 3.624, 7.156], [2.527, 5.142, 9.394], [8.292, 7.503, 12.394], [3.642, 2.439, 10.797], [2.477, 4.132, 6.675], [10.492, 2.224, 7.851], [7.681, 2.643, 12.846], [7.235, 10.065, 11.232], [4.347, 0.158, 9.551], [8.282, 0.26, 14.478], [5.664, 2.043, 7.469], [4.088, 3.887, 6.528], [4.992, 8.235, 8.528], [4.71, 1.268, 10.67], [6.736, 4.058, 6.108], [1.408, 5.214, 10.52], [9.41, 3.754, 5.925], [3.905, 0.817, 21.464], [9.408, 0.854, 19.451], [2.493, 6.074, 21.949], [3.959, 7.032, 15.636], [2.665, 9.626, 19.84], [9.114, 2.575, 23.428], [9.116, 9.571, 23.43], [2.273, 1.647, 15.194], [1.378, 0.824, 21.663], [6.629, 4.325, 21.664], [1.056, 9.575, 23.475], [6.768, 5.788, 18.285], [10.41, 0.823, 23.056], [6.822, 2.38, 15.922], [2.594, 5.983, 19.792], [2.494, 9.573, 21.949], [4.878, 0.49, 12.092], [9.115, 6.075, 23.431], [8.186, 0.754, 17.79], [10.078, 4.547, 15.714], [3.796, 1.794, 17.165], [8.198, 4.225, 17.818], [8.582, 5.291, 14.806], [8.004, 2.552, 19.805], [3.737, 7.821, 19.38], [6.965, 2.487, 17.968], [9.157, 7.818, 21.471], [3.864, 9.571, 23.422], [9.158, 0.819, 21.472], [1.055, 2.574, 23.476], [9.189, 7.899, 19.295], [4.508, 4.198, 14.989], [1.393, 5.998, 17.846], [6.63, 0.826, 21.663], [3.904, 4.321, 21.466], [1.376, 4.324, 21.661], [5.157, 7.824, 23.05], [2.25, 7.87, 17.993], [7.745, 9.575, 21.956], [2.492, 2.575, 21.948], [7.918, 9.597, 19.825], [6.303, 2.574, 23.477], [10.462, 6.248, 19.217], [8.557, 7.97, 14.982], [10.79, 4.276, 17.619], [5.157, 0.823, 23.049], [10.41, 4.323, 23.055], [3.011, 3.44, 15.83], [7.571, 7.768, 18.082], [1.379, 7.823, 21.662], [6.63, 7.825, 21.665], [3.906, 4.4, 19.332], [5.157, 4.323, 23.05], [6.304, 6.073, 23.478], [4.905, 9.223, 18.644], [6.741, 9.687, 18.024], [8.092, 6.012, 19.885], [7.744, 2.575, 21.955], [3.862, 2.572, 23.419], [3.864, 6.075, 23.42], [1.057, 6.072, 23.475], [10.409, 7.823, 23.055], [2.96, 4.634, 17.537], [9.552, 4.203, 19.325], [3.906, 7.819, 21.464], [3.089, 2.563, 19.769], [10.52, 9.627, 19.593], [9.154, 4.322, 21.472], [7.744, 6.074, 21.957], [6.304, 9.576, 23.477], [3.779, 0.785, 19.113], [10.232, 8.667, 17.394], [10.524, 2.443, 19.457], [7.803, 6.592, 13.918], [4.541, 8.529, 14.774], [6.293, 5.701, 16.491], [5.191, 5.759, 15.219], [6.014, 6.896, 14.163], [1.493, 4.444, 14.956], [3.005, 4.242, 12.677], [7.442, 9.281, 14.736], [5.751, 1.028, 18.746], [2.026, 10.693, 17.614], [8.08, 2.057, 14.616], [9.655, 2.603, 15.332], [5.687, 3.89, 18.661], [3.726, 9.917, 15.787], [6.297, 9.318, 16.068], [5.047, 6.295, 19.211], [0.323, 6.466, 16.18], [0.773, 8.824, 14.546], [1.604, 5.04, 13.247], [10.203, 8.06, 15.695], [1.205, 9.294, 18.301]]}, "run_times": ["melt and quench of 2 cells with the learned potential PET-MAD, 64 runs (166 atoms): 2,433 to 7,485 s each on 4 vCPUs (AMD EPYC, Intel Xeon).", "r²SCAN relaxation, 128 runs (166 atoms): 93 to 1,123 s each on 16 vCPUs (AMD EPYC, Intel Xeon).", "HSE06 single point, 4 runs (166 atoms): 483 to 681 s each on 16 vCPUs (AMD EPYC)."]}